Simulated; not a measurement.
{"formula": "Ca4Au5Si2", "space_group": "P2/m", "property": "relaxed structure and formation energy", "method": {"name": "r²SCAN", "program": "our DFT code", "known_error": "On alloys and other crystals with few anions or none in our tests, it missed measured formation enthalpies by 0.05 eV per atom and volumes by 1.5% on average. Its competing phases and elements may have used any of our builds. Put on one zero, their energies agreed within 0.13 meV per atom in nine of ten, but about one magnetic run in fifty ended in another state."}, "notes": ["The values with spin–orbit coupling rest on a further run, with no atom moved. All the others leave it out. In our tests on six compounds, our DFT code and VASP differed by 0.01 eV per atom on average in the coupling's effect on the formation energy.", "The hull is built from a list of measured and predicted phases of these elements, in the same method. Most of those were relaxed by a learned potential and then loosely by DFT, which in a few left the potential's cell as it was.", "In our tests the cohesive energies of 22 transition metals missed by 0.4 eV per atom on average, and a compound carries its elements' errors in proportion.", "The states at the Fermi level are averaged over about 0.1 eV.", "A label such as Ca1 counts that element's sites, in the structure's order.", "The formation energy is relative to fcc Ca, fcc Au and diamond Si.", "Our list of phases has no other structure of this formula, so none was compared."], "values": {"formation_energy_eV_per_atom": -0.694, "energy_above_hull_meV_per_atom": 85, "cohesive_energy_eV_per_atom": 3.86, "band_gap_eV": 0.0, "states_at_fermi_level_per_eV_per_atom": 0.38, "unenhanced_sommerfeld_coefficient_mJ_per_K2_per_mol_of_atoms": 0.9, "density_g_per_cm3": 8.13, "volume_Å3_per_atom": 22.31, "magnetic_order": "none", "formation_energy_with_spin_orbit_eV_per_atom": -0.705, "band_gap_with_spin_orbit_eV": 0.0, "states_at_fermi_level_with_spin_orbit_per_eV_per_atom": 0.39, "dimensions_of_bonding": 3, "is_polar": false, "nearest_neighbours_Å": {"Si–Si": 2.3, "Au–Si": 2.48, "Au–Au": 2.8, "Ca–Au": 3.05}, "neighbours": {"Ca1": "6 Au (2 at 3.08, 2 at 3.12 and 2 at 3.20 Å) and 4 Si (2 at 3.11 and 2 at 3.16 Å)", "Ca2": "8 Au at 3.05 to 3.30 Å and 2 Si at 3.10 Å", "Au1": "4 Au (2 at 2.80 and 2 at 2.92 Å) and 4 Ca at 3.05 Å", "Au2": "1 Si at 2.50 Å, 2 Au at 2.87 and 2.92 Å and 6 Ca (2 at 3.11, 2 at 3.12 and 2 at 3.20 Å)", "Au3": "1 Si at 2.48 Å, 2 Au at 2.80 and 3.07 Å and 6 Ca (2 at 3.08, 2 at 3.10 and 2 at 3.30 Å)", "Si": "1 Si at 2.30 Å, 2 Au at 2.48 and 2.50 Å and 6 Ca (2 at 3.10, 2 at 3.11 and 2 at 3.16 Å)"}, "shortest_distances_of_other_pairs_Å": {"Ca–Ca": 3.79}, "lowest_mixture_of_other_formulas": [{"formula": "Ca4Au5Si3", "space_group": "Cm", "share_of_atoms": 0.727, "formation_energy_eV_per_atom": -0.759, "structure_is_by_analogy": true}, {"formula": "Ca7Au10", "space_group": "Cmce", "share_of_atoms": 0.172, "formation_energy_eV_per_atom": -0.817, "structure_is_by_analogy": true}, {"formula": "CaAu", "space_group": "P2_1/m", "share_of_atoms": 0.101, "formation_energy_eV_per_atom": -0.853, "structure_is_by_analogy": true}], "energy_above_that_mixture_meV_per_atom": 85}, "structure": {"cell": {"a": 7.071, "b": 4.156, "c": 8.354, "beta": 88.91}, "sites": [["Ca", "2m", 0.2413, 0, 0.3955], ["Ca", "2m", 0.2807, 0, 0.8728], ["Au", "1b", 0, 0.5, 0], ["Au", "2n", 0.0804, 0.5, 0.6563], ["Au", "2n", 0.3564, 0.5, 0.1399], ["Si", "2n", 0.4323, 0.5, 0.6262]], "relaxed_in": "r²SCAN", "before_relaxation": {"source": "a calculated one from the Alexandria database", "space_group": "P2/m", "cell": {"a": 7.238, "b": 4.097, "c": 8.476, "beta": 90.09}, "sites": [["Ca", "2m", 0.2383, 0, 0.3904], ["Ca", "2m", 0.2824, 0, 0.8695], ["Au", "1b", 0, 0.5, 0], ["Au", "2n", 0.0879, 0.5, 0.6523], ["Au", "2n", 0.3637, 0.5, 0.136], ["Si", "2n", 0.435, 0.5, 0.6231]]}}, "notes_on_the_results": {"notes": ["DFT reaches this structure both by itself and after a learned potential has taken the relaxation's first steps. No distortion of lower symmetry was looked for, except any that an order of spins or orbitals brings, so the crystal may be unstable against one.", "No lower state came from starting with parallel spins."]}, "run_times": {"relaxation_and_ground_state": ["The learned potential PET-MAD, first guess at the structure, which DFT may not use (11 atoms): 14 s on 4 vCPUs (AMD EPYC).", "Our DFT code, r²SCAN single point, 3 runs (11 atoms): from 15 s (140 k-points, light settings) to 20 s (40 k-points, spin-polarised) on 4 vCPUs (AMD EPYC), summing to 52 s.", "Our DFT code, r²SCAN single point, 3 runs (11 atoms): from 11 s to 16 s (both of those: 140 k-points, spin-polarised, light settings) on 16 vCPUs, summing to 39 s.", "Our DFT code, r²SCAN relaxation, 2 runs (11 atoms): 10 s (60 k-points, 5 steps) and 22 s (168 k-points, 7 steps) on 16 vCPUs (AMD EPYC).", "Our DFT code, r²SCAN single point with band energies (11 atoms, 192 k-points, bands at 270 k-points): 14 s on 16 vCPUs (AMD EPYC).", "Our DFT code, r²SCAN single point with density of states (11 atoms, 72 k-points, 576-point k-mesh for the density of states): 16 s on 16 vCPUs (AMD EPYC).", "Our DFT code, r²SCAN+SOC single point with density of states (11 atoms, 72 k-points, 576-point k-mesh for the density of states): 42 s on 16 vCPUs (AMD EPYC).", "Together these used 43 vCPU-minutes."]}}